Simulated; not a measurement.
{"formula": "Y2MgRu2", "space_group": "C2/c", "property": "electric field gradients and quadrupole couplings", "method": {"name": "r²SCAN", "program": "dft", "known_error": "In our tests on 74 crystals, none a known magnet or with a U, 83 quadrupole couplings lay typically 10% from the measured ones, but small ones can be far off, and in four salts with nearly degenerate d orbitals Fe's Mössbauer splittings were mostly 1.6 to 3 times too large."}, "notes": ["The gradients are for atoms at rest. Vzz is the tensor's principal value of largest size. A coupling is the size of eQVzz/h, for the isotope's tabulated quadrupole moment Q (Stone, IAEA, INDC(NDS)-0833, 2021).", "The gradients are those of the magnetic state, whose order, uneven filling of the orbitals or slight distortion can give a site a gradient or an asymmetry that the structure's symmetry forbids. Where it makes a site's atoms differ, the largest is given. An NQR line leaves out the hyperfine field of that order, which would split it."], "caution": "Some of these results are doubtful; see the notes after them.", "values": {"sites": {"Y": {"Vzz_1e21_V_per_m2": 5.36, "asymmetry": 0.54}, "Mg": {"Vzz_1e21_V_per_m2": -2.0, "asymmetry": 0.41, "Vzz_axis": "at 13° to its shortest bond (to Ru)", "isotope": "25Mg", "quadrupole_coupling_size_MHz": 9.64, "highest_NQR_line_MHz": 2.81}, "Ru": {"Vzz_1e21_V_per_m2": 2.44, "asymmetry": 0.56, "isotope": "101Ru", "quadrupole_coupling_size_MHz": 27.1, "highest_NQR_line_MHz": 7.71}}}, "structure": {"cell": {"a": 9.987, "b": 5.483, "c": 8.108, "beta": 106.42}, "sites": [["Y", "8f", 0.1479, 0.1518, 0.1473], ["Mg", "4e", 0, 0.6379, 0.25], ["Ru", "8f", 0.1432, 0.3455, 0.5106]], "relaxed_in": "r²SCAN", "starting_structure": "a calculated one from the Alexandria database"}, "ground_state": {"method": "r²SCAN", "program": "dft", "energy_above_hull_meV_per_atom": 54, "magnetic_order": "ferromagnetic", "kind_of_order_is_decided_in_this_method": false}, "notes_on_the_results": {"notes": ["At Y and Ru, a coarser mesh of k-points may change the gradient by up to a quarter, or by 0.04 × 10²¹ V/m² where it is small.", "The remaining notes are on the crystal's structure and ground state.", "Another structure of this formula, one from Alexandria in space group Immm, lies 32 meV per atom below the crystal.", "The magnetic order is undecided, since the lowest states are too close to rank with confidence. DFT often gives a metal weak moments that the real one lacks, so this one's may not be real.", "The ground state leaves out spin–orbit coupling, which is strong on Ru, and can change or remove the moments, and with them the order and any gap."]}, "run_times": {"this_property": ["r²SCAN single point with electric field gradients, 2 runs (10 atoms, spin-polarised): 1.9 min (1,008 k-points) and 2.3 min (1,920 k-points) on 16 vCPUs."]}}